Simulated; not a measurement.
{"material": "Au(001) on SiC(10−10) (4H structure)", "family": "metal films on covalent crystals", "design": {"metal": "Au(001)", "substrate": "4H-SiC(10-10)"}, "interface": "Au(001) on SiC(10−10) (4H structure)", "metal_structure": "fcc", "model": "A clean film on a clean face, at 0 K. It is strained to a common cell with at least six of its atoms to a layer, and never to a smaller one or a multiple of that, even where the two lattices match, so it usually meets the face at many different sites. The work of adhesion is the work to part them, or twice the metal's surface energy if that is less. The contact angle follows from it by the Young–Dupré equation.", "method": "r²SCAN+rVV10 with PAW at 450 eV, in the DFT code. The learned potential PET-MAD searched for the face's reconstruction and the film's placing, and DFT relaxed the lowest that it found, with the ceramic's lower half held and the film's outer layers rigid. There is no dipole correction. Each material's crystal and surface energy, and an insulator's band edges, were calculated once beforehand, and aren't among this design's timed runs.", "check_against_measurements": {"summary": "This method failed its check. The work of adhesion was compared with published wetting, mostly read at second hand. Nearly all is of liquid drops, whose works were divided by 0.78, the median ratio of the liquids' measured tensions to the calculated surface energies. On 27 pairs, changes were 0.65 J/m² off, where 0.45 was allowed and predicting none gives 0.61, and the values were 0.7 J/m² too high on average, perhaps because the measured faces were oxidised. Changes of metal on one crystal were 0.44 off, against 0.70, and changes of crystal 0.92, against 0.36. The angle was not scored, and the height and the barrier are unchecked. Only six of the listed crystals were compared, and no film of Sb, Bi or a compound.", "properties": {}}, "caution": "Some of these results are doubtful; see the notes after them.", "work_of_adhesion_J_per_m2": 2.68, "work_to_part_J_per_m2": 2.68, "work_to_part_before_sides_relax_J_per_m2": 3.42, "work_to_part_by_PET_MAD_J_per_m2": 2.22, "given_back_as_sides_relax_J_per_m2": {"film": 0.38, "ceramic": 0.36}, "contact_angle_degrees": 22, "metal_surface_energy_J_per_m2": 1.39, "ceramic_surface_energy_mean_of_both_faces_J_per_m2": 3.38, "first_layer_above_highest_ceramic_atom_angstrom": 1.79, "first_layer_to_nearest_ceramic_atom": {"Au–Si": {"least_angstrom": 2.35, "mean_angstrom": 2.68, "film_atoms": 11, "film_atoms_near_the_least": 6, "near_means_within_angstrom": 0.35}, "Au–C": {"least_angstrom": 2.15, "mean_angstrom": 2.66, "film_atoms": 11, "film_atoms_near_the_least": 6, "near_means_within_angstrom": 0.35}}, "in_the_top_angstrom_of_a_cell_of_the_bare_face": "3 C and 3 Si", "area_angstrom2": 92.9, "film_principal_strains": [0.018, -0.0135], "angle_as_laid_between_film_shortest_in_plane_bond_and_face_shortest_repeat_degrees": 18.1, "k_mesh": [3, 3, 1], "electron_barrier_with_HSE06_edges_eV": 1.77, "ceramic_HSE06_gap_on_its_mesh_eV": 3.14, "barrier_range_over_the_middle_atoms_eV": 0.77, "barrier_definition": "The bulk's HSE06 conduction edge, lined up on the electrostatic potential at the slab's middle atoms, less the slab's r²SCAN+rVV10 Fermi level. The range is the span of those atoms' line-ups. That span is between single sites of a thin, relaxed slab, and isn't the mean's error. In 173 test designs the innermost atoms alone moved the mean by at most about 0.25 eV.", "bulk_HSE06_and_r2SCAN_edges_seconds_on_16_CPUs": 20, "crystals": ["SiC is indexed in P63mc, with a = 3.075 Å, c = 10.067 Å, as DFT relaxed it. It started from the Materials Project's entry mp-11714, which PET-MAD relaxed first."], "structure_relaxed_by_PET_MAD": {"cell_angstrom": [[-9.224, 0.0, 0.0], [-3.075, -10.067, 0.0], [0.0, 0.0, 28.859]], "elements": ["Si", "Si", "Si", "C", "C", "C", "Si", "Si", "Si", "Si", "Si", "Si", "C", "C", "C", "C", "C", "C", "Si", "Si", "Si", "C", "C", "C", "Si", "Si", "Si", "C", "C", "C", "Si", "Si", "Si", "Si", "Si", "Si", "C", "C", "C", "C", "C", "C", "Si", "Si", "Si", "C", "C", "C", "Si", "Si", "Si", "C", "C", "C", "Si", "Si", "Si", "Si", "Si", "Si", "C", "C", "C", "C", "C", "C", "Si", "Si", "Si", "C", "C", "C", "Si", "Si", "Si", "C", "C", "C", "Si", "Si", "Si", "Si", "Si", "Si", "C", "C", "C", "C", "C", "C", "Si", "Si", "Si", "C", "C", "C", "Au", "Au", "Au", "Au", "Au", "Au", "Au", "Au", "Au", "Au", "Au", "Au", "Au", "Au", "Au", "Au", "Au", "Au", "Au", "Au", "Au", "Au", "Au", "Au", "Au", "Au", "Au", "Au", "Au", "Au", "Au", "Au", "Au", "Au", "Au", "Au", "Au", "Au", "Au", "Au", "Au", "Au", "Au", "Au"], "positions_angstrom": [[-7.687, -2.406, 5.551], [-4.612, -2.406, 5.551], [-1.537, -2.406, 5.551], [-7.687, -0.69, 5.5], [-4.612, -0.69, 5.5], [-1.537, -0.69, 5.5], [-9.224, -9.983, 6.136], [-6.15, -9.983, 6.136], [-3.075, -9.983, 6.136], [-9.224, -5.103, 6.415], [-6.149, -5.103, 6.415], [-3.074, -5.103, 6.415], [-9.224, -8.151, 6.32], [-6.149, -8.151, 6.32], [-3.074, -8.151, 6.32], [-9.224, -3.27, 6.117], [-6.149, -3.27, 6.117], [-3.075, -3.27, 6.117], [-7.686, -7.599, 7.105], [-4.612, -7.599, 7.105], [-10.761, -7.599, 7.105], [-7.687, -5.694, 7.177], [-4.612, -5.694, 7.177], [-10.761, -5.694, 7.177], [-9.224, -2.474, 8.034], [-6.149, -2.474, 8.034], [-3.075, -2.474, 8.034], [-9.224, -0.607, 8.021], [-6.149, -0.607, 8.021], [-3.075, -0.607, 8.021], [-7.687, -10.054, 8.9], [-4.612, -10.054, 8.9], [-10.762, -10.054, 8.9], [-7.687, -5.024, 8.969], [-4.612, -5.024, 8.969], [-1.537, -5.024, 8.969], [-7.687, -8.172, 8.959], [-4.612, -8.172, 8.959], [-10.762, -8.172, 8.959], [-7.687, -3.144, 8.884], [-4.612, -3.144, 8.884], [-1.537, -3.144, 8.884], [-9.224, -7.549, 9.816], [-6.149, -7.549, 9.816], [-3.075, -7.549, 9.816], [-9.224, -5.656, 9.816], [-6.149, -5.656, 9.816], [-3.075, -5.656, 9.816], [-7.688, -2.495, 10.718], [-4.614, -2.495, 10.723], [-1.539, -2.495, 10.723], [-7.682, -0.613, 10.702], [-4.607, -0.613, 10.71], [-1.536, -0.614, 10.709], [-9.221, -10.064, 11.595], [-6.145, -10.066, 11.608], [-3.069, -10.064, 11.592], [-9.226, -5.015, 11.609], [-6.154, -5.014, 11.606], [-3.077, -5.011, 11.61], [-9.22, -8.174, 11.596], [-6.147, -8.177, 11.597], [-3.074, -8.174, 11.59], [-9.225, -3.131, 11.596], [-6.155, -3.13, 11.597], [-3.078, -3.126, 11.605], [-7.681, -7.525, 12.45], [-4.611, -7.523, 12.446], [-10.764, -7.519, 12.433], [-7.69, -5.644, 12.466], [-4.616, -5.642, 12.46], [-10.764, -5.638, 12.47], [-6.161, -2.526, 13.445], [-3.081, -2.522, 13.457], [-9.22, -2.53, 13.442], [-6.14, -0.629, 13.395], [-3.059, -0.626, 13.428], [-9.2, -0.633, 13.391], [-4.61, -0.0, 14.284], [-1.498, 0.011, 14.266], [-7.669, 0.011, 14.263], [-7.687, -5.01, 14.29], [-4.631, -5.001, 14.272], [-1.543, -4.997, 14.297], [-7.679, -8.197, 14.244], [-4.598, -8.183, 14.219], [-10.766, -8.186, 14.21], [-7.695, -3.164, 14.267], [-4.629, -3.147, 14.259], [-1.538, -3.151, 14.256], [-9.228, -7.479, 14.933], [-6.134, -7.51, 15.056], [-3.07, -7.471, 15.015], [-9.23, -5.698, 15.037], [-6.157, -5.703, 15.035], [-3.091, -5.657, 15.04], [-16.948, -10.236, 16.698], [-14.997, -8.314, 17.309], [-11.95, -7.8, 17.344], [-18.414, -6.451, 17.154], [-17.15, -12.909, 16.451], [-13.911, -12.925, 16.422], [-13.309, -10.355, 16.643], [-19.74, -10.242, 16.688], [-15.544, -5.282, 17.154], [-15.514, -15.072, 17.139], [-20.156, -12.957, 16.464], [-19.212, -8.458, 19.177], [-16.619, -7.345, 19.251], [-13.744, -6.516, 19.254], [-10.836, -5.644, 19.31], [-21.251, -12.027, 18.918], [-18.47, -11.172, 19.091], [-15.708, -10.307, 19.234], [-12.932, -9.405, 19.334], [-20.406, -14.634, 19.141], [-17.514, -13.772, 19.156], [-14.748, -12.972, 19.051], [-17.474, -9.294, 21.309], [-14.679, -8.379, 21.309], [-11.884, -7.464, 21.309], [-18.313, -6.549, 21.309], [-19.431, -12.955, 21.309], [-16.636, -12.04, 21.309], [-13.84, -11.124, 21.309], [-20.269, -10.209, 21.309], [-15.518, -5.634, 21.309], [-15.797, -14.785, 21.309], [-22.226, -13.87, 21.309], [-19.291, -8.379, 23.359], [-16.496, -7.464, 23.359], [-13.701, -6.549, 23.359], [-10.906, -5.633, 23.359], [-21.248, -12.04, 23.359], [-18.453, -11.124, 23.359], [-15.657, -10.209, 23.359], [-12.862, -9.294, 23.359], [-20.409, -14.785, 23.359], [-17.614, -13.87, 23.359], [-14.819, -12.955, 23.359]]}, "structure_relaxed_by_DFT": {"cell_angstrom": [[-9.224, 0.0, 0.0], [-3.075, -10.067, 0.0], [0.0, 0.0, 28.859]], "elements": ["Si", "Si", "Si", "C", "C", "C", "Si", "Si", "Si", "Si", "Si", "Si", "C", "C", "C", "C", "C", "C", "Si", "Si", "Si", "C", "C", "C", "Si", "Si", "Si", "C", "C", "C", "Si", "Si", "Si", "Si", "Si", "Si", "C", "C", "C", "C", "C", "C", "Si", "Si", "Si", "C", "C", "C", "Si", "Si", "Si", "C", "C", "C", "Si", "Si", "Si", "Si", "Si", "Si", "C", "C", "C", "C", "C", "C", "Si", "Si", "Si", "C", "C", "C", "Si", "Si", "Si", "C", "C", "C", "Si", "Si", "Si", "Si", "Si", "Si", "C", "C", "C", "C", "C", "C", "Si", "Si", "Si", "C", "C", "C", "Au", "Au", "Au", "Au", "Au", "Au", "Au", "Au", "Au", "Au", "Au", "Au", "Au", "Au", "Au", "Au", "Au", "Au", "Au", "Au", "Au", "Au", "Au", "Au", "Au", "Au", "Au", "Au", "Au", "Au", "Au", "Au", "Au", "Au", "Au", "Au", "Au", "Au", "Au", "Au", "Au", "Au", "Au", "Au"], "positions_angstrom": [[-7.687, -2.406, 5.551], [-4.612, -2.406, 5.551], [-1.537, -2.406, 5.551], [-7.687, -0.69, 5.5], [-4.612, -0.69, 5.5], [-1.537, -0.69, 5.5], [-9.224, -9.983, 6.136], [-6.15, -9.983, 6.136], [-3.075, -9.983, 6.136], [-9.224, -5.103, 6.415], [-6.149, -5.103, 6.415], [-3.074, -5.103, 6.415], [-9.224, -8.151, 6.32], [-6.149, -8.151, 6.32], [-3.074, -8.151, 6.32], [-9.224, -3.27, 6.117], [-6.149, -3.27, 6.117], [-3.075, -3.27, 6.117], [-7.686, -7.599, 7.105], [-4.612, -7.599, 7.105], [-10.761, -7.599, 7.105], [-7.687, -5.694, 7.177], [-4.612, -5.694, 7.177], [-10.761, -5.694, 7.177], [-9.224, -2.474, 8.034], [-6.149, -2.474, 8.034], [-3.075, -2.474, 8.034], [-9.224, -0.607, 8.021], [-6.149, -0.607, 8.021], [-3.075, -0.607, 8.021], [-7.687, -10.054, 8.9], [-4.612, -10.054, 8.9], [-10.762, -10.054, 8.9], [-7.687, -5.024, 8.969], [-4.612, -5.024, 8.969], [-1.537, -5.024, 8.969], [-7.687, -8.172, 8.959], [-4.612, -8.172, 8.959], [-10.762, -8.172, 8.959], [-7.687, -3.144, 8.884], [-4.612, -3.144, 8.884], [-1.537, -3.144, 8.884], [-9.224, -7.549, 9.816], [-6.149, -7.549, 9.816], [-3.075, -7.549, 9.816], [-9.224, -5.656, 9.816], [-6.149, -5.656, 9.816], [-3.075, -5.656, 9.816], [-7.688, -2.496, 10.708], [-4.614, -2.496, 10.714], [-1.538, -2.495, 10.714], [-7.683, -0.616, 10.702], [-4.606, -0.617, 10.711], [-1.536, -0.615, 10.713], [-9.221, -10.067, 11.592], [-6.146, -10.064, 11.609], [-3.067, -10.065, 11.592], [-9.223, -5.014, 11.594], [-6.153, -5.013, 11.593], [-3.073, -5.012, 11.595], [-9.218, -8.179, 11.592], [-6.147, -8.178, 11.597], [-3.071, -8.177, 11.589], [-9.224, -3.132, 11.589], [-6.156, -3.132, 11.59], [-3.077, -3.129, 11.598], [-7.682, -7.528, 12.443], [-4.607, -7.527, 12.436], [-10.756, -7.528, 12.428], [-7.689, -5.648, 12.452], [-4.613, -5.646, 12.44], [-10.758, -5.648, 12.45], [-6.161, -2.517, 13.427], [-3.081, -2.514, 13.44], [-9.218, -2.518, 13.425], [-6.146, -0.629, 13.388], [-3.065, -0.626, 13.43], [-9.206, -0.631, 13.386], [-4.618, -0.01, 14.278], [-1.505, 0.004, 14.27], [-7.675, -0.002, 14.267], [-7.687, -5.01, 14.258], [-4.628, -5.001, 14.23], [-1.535, -5.004, 14.252], [-7.678, -8.208, 14.232], [-4.595, -8.19, 14.203], [-10.76, -8.198, 14.205], [-7.693, -3.164, 14.255], [-4.629, -3.152, 14.241], [-1.535, -3.159, 14.232], [-9.222, -7.496, 14.921], [-6.132, -7.527, 15.022], [-3.068, -7.488, 14.987], [-9.226, -5.715, 14.987], [-6.151, -5.72, 14.973], [-3.086, -5.674, 14.971], [-17.009, -10.263, 16.67], [-15.06, -8.334, 17.239], [-11.976, -7.805, 17.289], [-18.426, -6.424, 17.098], [-17.147, -12.964, 16.409], [-13.9, -12.959, 16.375], [-13.371, -10.368, 16.61], [-19.793, -10.305, 16.658], [-15.436, -5.454, 17.103], [-15.446, -15.144, 17.041], [-20.143, -13.07, 16.447], [-19.21, -8.477, 19.05], [-16.649, -7.336, 19.154], [-13.745, -6.537, 19.169], [-10.825, -5.631, 19.211], [-21.326, -12.035, 18.798], [-18.503, -11.187, 19.017], [-15.707, -10.308, 19.134], [-12.931, -9.407, 19.231], [-20.398, -14.6, 18.977], [-17.564, -13.791, 19.047], [-14.819, -12.994, 18.949], [-17.494, -9.298, 21.147], [-14.698, -8.383, 21.147], [-11.903, -7.468, 21.147], [-18.332, -6.552, 21.147], [-19.45, -12.958, 21.147], [-16.655, -12.043, 21.147], [-13.86, -11.128, 21.147], [-20.289, -10.213, 21.147], [-15.537, -5.637, 21.147], [-15.817, -14.789, 21.147], [-22.246, -13.874, 21.147], [-19.311, -8.383, 23.197], [-16.515, -7.468, 23.197], [-13.72, -6.552, 23.197], [-10.925, -5.637, 23.197], [-21.267, -12.043, 23.197], [-18.472, -11.128, 23.197], [-15.677, -10.213, 23.197], [-12.882, -9.298, 23.197], [-20.429, -14.789, 23.197], [-17.634, -13.874, 23.197], [-14.838, -12.958, 23.197]]}, "notes_on_the_results": {"warnings": ["The first layer's atoms have moved sideways against one another by 1.2 Å in rms, so that layer has turned or rearranged under the rest of the film, and the results are for that structure. In PET-MAD this placing takes 2.22 J/m² to part, against a median of 2.21 for all 16."]}, "run_times": ["search of a film's placings with PET-MAD (140 atoms): 94 s on 16 vCPUs (Intel Xeon).", "r²SCAN+rVV10 relaxation of a slab, 5 runs (44 to 140 atoms): 63 to 1,135 s each on 16 vCPUs (AMD EPYC, Intel Xeon).", "r²SCAN+rVV10 levels of a slab (140 atoms): 114 s on 16 vCPUs (Intel Xeon)."]}